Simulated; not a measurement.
{"formula": "ScMnPt6", "space_group": "P4/mmm", "property": "electric field gradients and quadrupole couplings", "method": {"name": "r²SCAN", "program": "dft", "known_error": "These runs use the DFT code's usual PAW data, as the ground state did."}, "notes": ["The gradients are for atoms at rest. Vzz is the tensor's principal value of largest size. A coupling is the size of eQVzz/h, for the isotope's tabulated quadrupole moment Q (Stone, IAEA, INDC(NDS)-0833, 2021). A site's number counts its element's sites in the structure's order.", "Spin–orbit coupling is left out, which can move the gradients at and beside Pt. In our tests it moved some heavy elements' by next to nothing, and Bi's in Bi₂Se₃ by over half.", "The gradients are those of the magnetic state, whose order, uneven filling of the orbitals or slight distortion can give a site a gradient or an asymmetry that the structure's symmetry forbids. Where it makes a site's atoms differ, the largest is given. An NQR line leaves out the hyperfine field of that order, which would split it.", "The remaining notes are on the crystal's structure and ground state.", "r²SCAN can give a metal moments that are too large, or that the real one lacks, and can choose the wrong order."], "caution": "Some of these results are doubtful; see the notes after them.", "structure": {"cell": {"a": 3.942, "c": 7.91}, "sites": [["Sc", "1a", 0, 0, 0], ["Mn", "1b", 0, 0, 0.5], ["Pt", "1c", 0.5, 0.5, 0], ["Pt", "1d", 0.5, 0.5, 0.5], ["Pt", "4i", 0, 0.5, 0.2541]], "relaxed_in": "r²SCAN", "starting_structure": "a calculated one from the Alexandria database"}, "values": {"sites": {"Sc": {"Vzz_1e21_V_per_m2": -0.25, "asymmetry": 0.0, "isotope": "45Sc", "quadrupole_coupling_size_MHz": 1.32, "highest_NQR_line_MHz": 0.283}, "Mn": {"Vzz_1e21_V_per_m2": 0.07, "asymmetry": 0.0, "isotope": "55Mn", "quadrupole_coupling_size_MHz": 0.58, "highest_NQR_line_MHz": 0.174}, "Pt1": {"Vzz_1e21_V_per_m2": -11.9, "asymmetry": 0.0, "Vzz_axis": "along c"}, "Pt2": {"Vzz_1e21_V_per_m2": -1.54, "asymmetry": 0.0, "Vzz_axis": "along c"}, "Pt3": {"Vzz_1e21_V_per_m2": -4.63, "asymmetry": 0.03, "Vzz_axis": "at right angles to c"}}}, "ground_state": {"method": "r²SCAN", "program": "dft", "energy_above_hull_meV_per_atom": 7, "magnetic_order": "ferromagnetic"}, "notes_on_the_results": {"notes": ["By Löwdin's projections in the DFT code, Pt1's d orbitals hold 8.98 electrons, and dxy + dx²−y² − (dxz + dyz)/2 − dz² is +0.07, with z along the axis of Vzz; Pt2's d orbitals hold 9.00 electrons, and dxy + dx²−y² − (dxz + dyz)/2 − dz² is +0.09, with z along the axis of Vzz; Pt3's d orbitals hold 8.99 electrons, and dxy + dx²−y² − (dxz + dyz)/2 − dz² is +0.09, with z along the axis of Vzz. These counts move charge from anions to cations, so they compare only between sites with like neighbours, and to about 0.03 electron. A positive imbalance makes Vzz more positive, but uneven p orbitals, which aren't counted, often outweigh it.", "The gradient at Pt1, Pt2 and Pt3 is what is left of large parts that cancel.", "At Sc and Mn, a coarser mesh of k-points may change the gradient by up to a quarter, or by 0.04 × 10²¹ V/m² where it is small.", "We haven't compared a gradient at Pt1, Pt2 and Pt3 with measurement, so the known error doesn't cover it."]}, "run_times": {"this_property": ["r²SCAN single point with electric field gradients (8 atoms, 3,150 k-points, spin-polarised): 79 s on 16 vCPUs (Intel Xeon).", "r²SCAN single point with electric field gradients on a coarser k-mesh as a check (8 atoms, 1,536 k-points, spin-polarised): 2.5 min on 4 vCPUs (Intel Xeon).", "r²SCAN single point (8 atoms, 800 k-points, spin-polarised): 97 s on 4 vCPUs (AMD EPYC).", "Together these used 37 vCPU-minutes."]}}